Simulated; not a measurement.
{"formula": "CdZn3Se4", "space_group": "P-4m2", "property": "surface energy and band edges", "of": {"face": "(0 0 1)", "termination": "half a plane of Zn, with Se at 1.38 Å, Zn at 2.77 Å, Se at 4.14 Å and Cd at 5.80 Å beneath it as cut"}, "method": {"name": "r²SCAN+rVV10 on a slab, with HSE06 for the band edges that are marked so", "program": "dft", "known_error": "In our tests on ten faces, ionisation energies were on average 0.4 eV off in HSE06 and 0.8 in r²SCAN, and up to 1.1 and 1.7 too low (MgO), and seven faces' affinities 0.3 and 0.4 eV off on average, and up to 0.9 and 1.2; the surface energy is untested."}, "notes": ["The cut leaves half of one plane on each side, and a face that ends in a whole plane can have very different values.", "The cut breaks 12.2 Zn–Se (2.45 Å) bonds per nm², for the two new faces together.", "The slab is bare and stoichiometric. A learned potential (PET-OMat) chose its cut and starting positions, from which r²SCAN+rVV10 relaxed it, with its middle held. A reconstruction may have been missed.", "The remaining notes are on the crystal's structure and ground state.", "The gap in r²SCAN+rVV10 is typically 20 to 30% too narrow, by our tests."], "caution": "Some of these results are doubtful; see the notes after them.", "structure": {"cell": {"a": 4.051, "c": 11.604}, "sites": [["Cd", "1a", 0, 0, 0], ["Zn", "1d", 0, 0, 0.5], ["Zn", "2f", 0.5, 0.5, 0.2616], ["Se", "2g", 0, 0.5, 0.1432], ["Se", "2g", 0, 0.5, 0.6192]], "relaxed_in": "r²SCAN+rVV10", "starting_structure": "a calculated one from the Alexandria database", "slab": {"atoms": 32, "thickness_A": 23.2, "surface_cell": {"a": 5.73, "b": 5.73, "gamma": 90.0}}}, "values": {"surface_energy_J_per_m2": 0.7, "ionisation_energy_eV": 5.72, "electron_affinity_eV": 4.18, "ionisation_energy_hse06_eV": 6.0, "electron_affinity_hse06_eV": 3.89, "gap_at_face_eV": 1.54, "tensile_surface_stress_averaged_over_directions_N_per_m": -0.1, "outer_atoms_move_out_from_slab_middle_A": {"Zn": -1.2}}, "ground_state": {"method": "r²SCAN+rVV10", "program": "dft", "energy_above_hull_meV_per_atom": 10, "magnetic_order": "none"}, "notes_on_the_results": {"notes": ["Relaxing moves Zn atoms by up to 1.2 Å, so the values are of a face that has rearranged, and may no longer end as it was cut.", "Another cut of this face gives 0.67 J/m², as the mean of its two sides."]}, "run_times": {"this_property": ["The learned potential PET-OMat, first guess at the structure, which DFT may not use (8 atoms): 9 s on 4 vCPUs (AMD EPYC).", "The learned potential PET-OMat, screening and relaxations of candidate slabs, 3 runs (at most 128 atoms): from 21 s (1 face) to 3.3 min (14 faces) on 16 vCPUs, summing to 4.1 min.", "r²SCAN+rVV10 relaxation in a fixed cell, 7 runs (cell with vacuum): from 12 s (16 atoms, 9 k-points, 4 steps) to 70 s (72 atoms, 3 k-points, 5 steps) on 16 vCPUs (AMD EPYC), summing to 3.6 min.", "r²SCAN+rVV10 relaxation in a fixed cell (16 atoms, 9 k-points, cell with vacuum, 4 steps): 20 s on 4 vCPUs (AMD EPYC).", "r²SCAN+rVV10 single point, 7 runs (cell with vacuum): from 17 s (32 atoms, 16 k-points) to 74 s (72 atoms, 8 k-points) on 16 vCPUs (AMD EPYC), summing to 4.3 min.", "r²SCAN+rVV10 single point, 10 runs: from 13 s (8 atoms, 60 k-points) to 55 s (24 atoms, 10 k-points, cell with vacuum) on 4 vCPUs (AMD EPYC), summing to 4.4 min.", "r²SCAN+rVV10 single point with band energies, 4 runs (cell with vacuum): from 26 s (32 atoms, 16 k-points, bands at 17 k-points) to 4.2 min (72 atoms, 8 k-points, bands at 18 k-points) on 16 vCPUs (AMD EPYC), summing to 6.2 min.", "r²SCAN+rVV10 single point with band energies, 2 runs (8 atoms, bands at 1 k-point): 9 s (36 k-points) and 10 s (50 k-points) on 4 vCPUs (AMD EPYC).", "HSE06 single point (8 atoms, 50 k-points): 9 s on 16 vCPUs (AMD EPYC).", "HSE06 single point (48 atoms, 3 k-points, cell with vacuum): 15 min on 32 vCPUs (AMD EPYC).", "HSE06 single point, 3 runs (cell with vacuum): from 1.7 min (16 atoms, 9 k-points) to 5.8 min (24 atoms, 6 k-points) on 16 vCPUs (AMD EPYC), summing to 10 min.", "Together these used 16 vCPU-hours.", "These runs were for 4 cuts of its faces together."]}}